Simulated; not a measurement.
{"formula": "Mg2In5Ga2", "space_group": "P-1", "property": "orbital make-up of the electronic states", "method": {"name": "r²SCAN, with Löwdin's projections of the states", "program": "our DFT code", "known_error": "In our tests on 61 crystals, our DFT code and VASP agreed within 0.05 eV on a centre and 1 point on a share nine times in ten, but another choice of orbitals often changes a share by 10 to 60% of itself, and typically moves a centre by 0.1 eV, or by 0.3 for an early metal's d and 0.7 for a metal's p."}, "notes": ["Our DFT code projects the states on free atoms' orbitals, made orthogonal by Löwdin's method, and our own script averages over energy, so counts and shares are approximate.", "A shell's centre is the mean energy of the middle 80% of its filled states, over all its element's atoms, and its marks are the means around their 10% and 90% points. Its count includes its share of the bonds, so a formally empty shell has one too.", "Energies are from the Fermi level, and states are counted down to −17 eV. A shell may have gaps between its marks, so its centre is a mean and needn't be a level. Weight in a distant band can pull a mark far out, and the centre too.", "Densities of states are of both spins, and are converged to about 5%, except beside narrow peaks and in dips. Those at the Fermi level are averaged over about 0.1 eV, so beside a steep edge they take in its tail.", "The rest of the states lies in shells that aren't named, such as most elements' outer s, or in no orbital, as between the atoms. Most metals' empty p shells aren't projected on, so their neighbours' counts and shares take in part of that weight.", "These states are calculated without spin–orbit coupling, which would split In 5p."], "caution": "The crystal's structure or ground state is in some doubt; see the notes after the results.", "structure": {"cell": {"a": 5.265, "b": 6.369, "c": 7.125, "alpha": 73.23, "beta": 78.2, "gamma": 70.27}, "sites": [["Mg", "2i", 0.2172, 0.2788, 0.6182], ["In", "1a", 0, 0, 0], ["In", "2i", 0.2051, 0.7849, 0.6081], ["In", "2i", 0.3455, 0.2306, 0.1389], ["Ga", "2i", 0.364, 0.6317, 0.2438]], "relaxed_in": "r²SCAN", "starting_structure": "a calculated one from the Alexandria database"}, "values": {"filled_shells": {"In 5s": {"electrons_per_atom": 1.3, "centre_eV": -5.04, "lower_mark_eV": -8.7, "upper_mark_eV": -1.2}, "In 5p": {"electrons_per_atom": 2.0, "centre_eV": -3.42, "lower_mark_eV": -7.9, "upper_mark_eV": -0.6}, "Ga 4s": {"electrons_per_atom": 1.3, "centre_eV": -5.98, "lower_mark_eV": -9.1, "upper_mark_eV": -1.7}, "Ga 4p": {"electrons_per_atom": 2.4, "centre_eV": -3.14, "lower_mark_eV": -7.2, "upper_mark_eV": -0.6}}, "states_at_the_fermi_level_per_eV_per_atom": 0.4, "mean_states_per_eV_per_atom_in_ranges_from_the_fermi_level": {"−1.5 to 0 eV": 0.4, "−0.3 to 0 eV": 0.39, "0 to 0.3 eV": 0.41, "0 to 1.5 eV": 0.41}, "shares_at_the_fermi_level_percent": {"In 5p": 47, "Ga 4p": 22, "In 5s": 17, "Ga 4s": 5, "the rest": 9}, "states_at_the_fermi_level_per_eV_per_atom_of_its_element": {"In 5s": 0.12, "In 5p": 0.34, "Ga 4s": 0.081, "Ga 4p": 0.4}}, "ground_state": {"method": "r²SCAN", "program": "our DFT code", "energy_above_hull_meV_per_atom": 83, "magnetic_order": "none"}, "notes_on_the_results": {"notes": ["Within 1.5 eV of the Fermi level the density of states, per eV and atom and averaged over about 0.1 eV, is highest (0.44) at +1.45 eV. Within 1.5 eV of the Fermi level it is lowest (0.37) at −0.55 eV.", "The remaining notes are on the crystal's structure and ground state.", "The crystal's relaxation moved far from the starting structure."]}, "run_times": {"this_property": ["Our DFT code, r²SCAN single point with density of states (9 atoms, 252 k-points, 1,540-point k-mesh for the density of states): 50 s on 16 vCPUs (AMD EPYC)."]}}